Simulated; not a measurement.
{"formula": "SrMg16Al12", "space_group": "R3m", "property": "orbital make-up of the electronic states", "method": {"name": "r²SCAN, with Löwdin's projections of the states", "program": "our DFT code", "known_error": "In our tests on 61 crystals, our DFT code and VASP agreed within 0.05 eV on a centre and 1 point on a share nine times in ten, but another choice of orbitals often changes a share by 10 to 60% of itself, and typically moves a centre by 0.1 eV, or by 0.3 for an early metal's d and 0.7 for a metal's p."}, "notes": ["Our DFT code projects the states on free atoms' orbitals, made orthogonal by Löwdin's method, and our own script averages over energy, so counts and shares are approximate.", "A shell's centre is the mean energy of the middle 80% of its filled states, over all its element's atoms, and its marks are the means around their 10% and 90% points. Its count includes its share of the bonds, so a formally empty shell has one too.", "Energies are from the Fermi level, and states are counted down to −17 eV. A shell may have gaps between its marks, so its centre is a mean and needn't be a level. Weight in a distant band can pull a mark far out, and the centre too.", "Densities of states are of both spins, and are converged to about 5%, except beside narrow peaks and in dips. Those at the Fermi level are averaged over about 0.1 eV, so beside a steep edge they take in its tail.", "The empty d shell of Sr is projected on for the shares, and not for the counts.", "The d shell of Sr is wide enough to take in part of the neighbours' states, so its weight at the Fermi level can be too high."], "caution": "Some of these results are doubtful; see the notes after them.", "structure": {"cell": {"a": 15.05, "c": 9.024}, "sites": [["Sr", "3a", 0, 0, 0.0012], ["Mg", "3a", 0, 0, 0.379], ["Mg", "9b", 0.1337, 0.8663, 0.9244], ["Mg", "9b", 0.2189, 0.7811, 0.156], ["Mg", "9b", 0.2225, 0.7775, 0.5346], ["Mg", "18c", 0.0073, 0.3071, 0.6786], ["Al", "9b", 0.0619, 0.9381, 0.6784], ["Al", "9b", 0.1207, 0.8793, 0.4387], ["Al", "18c", 0.1499, 0.4807, 0.8589]], "relaxed_in": "r²SCAN", "starting_structure": "a calculated one from the Alexandria database"}, "values": {"filled_shells": {"Al 3p": {"electrons_per_atom": 3.0, "centre_eV": -3.07, "lower_mark_eV": -6.3, "upper_mark_eV": -0.8}}, "states_at_the_fermi_level_per_eV_per_atom": 0.31, "mean_states_per_eV_per_atom_in_ranges_from_the_fermi_level": {"−1.5 to 0 eV": 0.35, "−0.3 to 0 eV": 0.33, "0 to 0.3 eV": 0.33, "0 to 1.5 eV": 0.42}, "shares_at_the_fermi_level_percent": {"Al 3p": 39, "Sr 4d": 6, "the rest": 55}, "states_at_the_fermi_level_per_eV_per_atom_of_its_element": {"Sr 4d": 0.55, "Al 3p": 0.29}}, "ground_state": {"method": "r²SCAN", "program": "our DFT code", "energy_above_hull_meV_per_atom": 24, "magnetic_order": "none"}, "notes_on_the_results": {"notes": ["Within 1.5 eV of the Fermi level the density of states, per eV and atom and averaged over about 0.1 eV, is highest (0.50) at the upper end of that range. Within 1.5 eV of the Fermi level it is lowest (0.23) at −0.60 eV.", "The rest of the states lies in shells that aren't named, such as most elements' outer s, or in no orbital, as between the atoms. At the Fermi level it is so large that the named shells are a poor description. Most metals' empty p shells aren't projected on, so their neighbours' counts and shares take in part of that weight.", "The remaining notes are on the crystal's structure and ground state.", "Another structure of this formula, one from the Materials Project in space group I-43m, lies 5 meV per atom below the crystal."]}, "run_times": {"this_property": ["Our DFT code, r²SCAN single point with density of states, 2 runs (29 atoms, 5×5×5 k-mesh, 9×9×9 k-mesh for the density of states): 98 s to 2.1 min each on 16 vCPUs (AMD EPYC).", "Of these, the runs added for the analysis of the shells (methods run: r²SCAN) used 34 vCPU-minutes.", "Of these, the runs added for the analysis of the Fermi level (methods run: r²SCAN) used 26 vCPU-minutes.", "A calculation may also rest on runs that weren't added for it."]}}